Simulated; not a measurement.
{"formula": "HfTaMn4", "space_group": "P-3m1", "property": "relaxed structure and formation energy", "method": {"name": "r²SCAN", "program": "dft", "known_error": "On magnetic metals in our tests, it missed measured formation enthalpies by 0.08 eV per atom and volumes by 2% on average. Its competing phases and elements may have used any of our builds. Put on one zero, their energies agreed within 0.13 meV per atom in nine of ten, but about one magnetic run in fifty ended in another state."}, "notes": ["A learned potential took the relaxation's first steps, and DFT finished it. No distortion of lower symmetry was looked for, except any that an order of spins or orbitals brings, so the crystal may be unstable against one.", "The values with spin–orbit coupling rest on a further run, with no atom moved and the spins started along c. All the others leave it out.", "The hull is built from a list of measured and predicted phases of these elements, in the same method. Most of those were relaxed by a learned potential and then loosely by DFT, which in a few left the potential's cell as it was.", "In our tests the cohesive energies of 22 transition metals missed by 0.4 eV per atom on average, and a compound carries its elements' errors in proportion.", "The states at the Fermi level are averaged over about 0.1 eV.", "A label such as Mn1 counts that element's sites, in the structure's order.", "The formation energy is relative to hcp Hf, bcc Ta and antiferromagnetic δ-Mn (lower in r²SCAN than its usual form).", "A non-collinear magnetic order, of which none was calculated, may be lower.", "r²SCAN can give a metal moments that are too large, or that the real one lacks, and can choose the wrong order.", "r²SCAN's large moments on Mn made several metals' volumes over 5% too large in our tests."], "caution": "Some of these results are doubtful; see the notes after them.", "structure": {"cell": {"a": 5.056, "c": 8.13}, "sites": [["Hf", "2d", "1/3", "2/3", 0.0716], ["Ta", "2d", "1/3", "2/3", 0.4356], ["Mn", "1a", 0, 0, 0], ["Mn", "1b", 0, 0, 0.5], ["Mn", "6i", 0.1713, 0.8287, 0.7451]], "relaxed_in": "r²SCAN", "before_relaxation": {"source": "a guess, made by putting other elements into another crystal's structure, and relaxing or resizing it with learned potentials", "space_group": "P-3m1", "cell": {"a": 4.907, "c": 8.087}, "sites": [["Hf", "2d", "1/3", "2/3", 0.0715], ["Ta", "2d", "1/3", "2/3", 0.4428], ["Mn", "1a", 0, 0, 0], ["Mn", "1b", 0, 0, 0.5], ["Mn", "6i", 0.1673, 0.8327, 0.7422]]}}, "values": {"formation_energy_eV_per_atom": -0.133, "energy_above_hull_meV_per_atom": 7, "cohesive_energy_eV_per_atom": 4.67, "band_gap_eV": 0.0, "states_at_fermi_level_per_eV_per_atom": 0.63, "unenhanced_sommerfeld_coefficient_mJ_per_K2_per_mol_of_atoms": 1.49, "density_g_per_cm3": 10.69, "volume_Å3_per_atom": 15.0, "magnetic_order": "antiferromagnetic", "kind_of_order_is_decided_in_this_method": true, "net_moment_μB_per_formula_unit": 0.0, "formation_energy_with_spin_orbit_eV_per_atom": -0.137, "band_gap_with_spin_orbit_eV": 0.0, "states_at_fermi_level_with_spin_orbit_per_eV_per_atom": 0.64, "dimensions_of_bonding": 3, "is_polar": false, "nearest_neighbours_Å": {"Mn–Mn": 2.46, "Ta–Mn": 2.89, "Hf–Mn": 2.93}, "neighbours": {"Hf": "12 Mn (6 at 2.93, 3 at 2.98 and 3 at 3.01 Å), 1 Ta at 2.96 Å and 3 Hf at 3.14 Å", "Ta": "12 Mn (3 at 2.89, 6 at 2.92 and 3 at 2.97 Å), 1 Hf at 2.96 Å and 3 Ta at 3.10 Å", "Mn1": "6 Mn at 2.56 Å and 6 Hf at 2.98 Å [icosahedron]", "Mn2": "6 Mn at 2.49 Å and 6 Ta at 2.97 Å [icosahedron]", "Mn3": "6 Mn at 2.46 to 2.60 Å, 3 Ta (1 at 2.89 and 2 at 2.92 Å) and 3 Hf (2 at 2.93 and 1 at 3.01 Å) [icosahedron]"}, "lowest_mixture_of_other_formulas": [{"formula": "HfMn2", "space_group": "P6_3/mmc", "share_of_atoms": 0.5, "formation_energy_eV_per_atom": -0.192, "structure_is_from": "the Materials Project"}, {"formula": "TaMn", "space_group": "Pm-3m", "share_of_atoms": 0.333, "formation_energy_eV_per_atom": -0.131, "structure_is_by_analogy": true}, {"formula": "Mn", "share_of_atoms": 0.167}], "energy_above_that_mixture_meV_per_atom": 7}, "notes_on_the_results": {"notes": ["Another structure of this formula, one from Alexandria in space group F-43m, lies 46 meV per atom above the crystal.", "The relaxed crystal is itself among the listed phases, one built by analogy with a form of HfTaFe₄.", "In its magnetic order, a distortion strains the crystal by up to 1.3% and shifts atoms by up to 0.08 Å, which is averaged out in the structure that is given."]}, "run_times": {"relaxation_and_ground_state": ["The learned potential PET-OMat, first guess at the structure, which DFT may not use (12 atoms): 9 s on 4 vCPUs (Intel Xeon).", "r²SCAN single point (12 atoms, 75 k-points, spin-polarised): 39 s on 4 vCPUs (AMD EPYC).", "r²SCAN single point (12 atoms, 288 k-points, spin-polarised, light settings): 22 s on 16 vCPUs (AMD EPYC).", "r²SCAN relaxation, with its SCF unconverged (12 atoms, 288 k-points, spin-polarised, 2 steps): 2.9 min on 16 vCPUs (AMD EPYC).", "r²SCAN relaxation (12 atoms, 288 k-points, spin-polarised, 12 steps): 19 min on 16 vCPUs (AMD EPYC).", "r²SCAN single point, 8 runs (12 atoms, 288 k-points, light settings): from 12 s to 38 s (spin-polarised) on 4 vCPUs, summing to 3.6 min.", "r²SCAN single point, 29 runs (spin-polarised): from 10 s to 87 s (both of those: 12 atoms, 288 k-points, light settings) on 16 vCPUs (AMD EPYC), summing to 15 min.", "r²SCAN relaxation, 6 runs (spin-polarised): from 50 s (12 atoms, 288 k-points, 8 steps) to 73 s (12 atoms, 288 k-points, 7 steps) on 16 vCPUs (AMD EPYC), summing to 6.4 min.", "r²SCAN single point with band energies (24 atoms, 240 k-points, bands at 192 k-points, spin-polarised): 2.3 min on 16 vCPUs (AMD EPYC).", "r²SCAN single point with density of states (24 atoms, 54 k-points, 432-point k-mesh for the density of states, spin-polarised): 50 s on 16 vCPUs (AMD EPYC).", "r²SCAN+SOC single point with density of states (24 atoms, 54 k-points, 432-point k-mesh for the density of states): 3.8 min on 16 vCPUs (AMD EPYC).", "Together these used 14 vCPU-hours."]}}